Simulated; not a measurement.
{"formula": "Sn8Sb4Te3", "space_group": "C2/m", "property": "Mössbauer parameters", "of": {"nucleus": "119Sn"}, "method": {"name": "r²SCAN+rVV10", "program": "dft", "known_error": "In our tests its isomer shifts missed 27 measured ones by 0.12 mm/s on average, and its splittings were typically a quarter off, and too large for tin(II)."}, "notes": ["The parameters are for atoms at rest. Velocities are for the γ ray of 23.87 keV. The splitting has the sign of eQVzz, for the excited level's tabulated quadrupole moment Q of −132 mb (Stone, IAEA, INDC(NDS)-0833, 2021). A site's number counts its element's sites in the structure's order.", "The isomer shift is against CaSnO₃ or SnO₂, from the density at the nucleus by a straight line that is fitted to the measured shifts of 27 sites. How well it ranks similar crystals hasn't been tested.", "Spin–orbit coupling is left out, which can move the gradients at and beside Sn, Sb and Te. In our tests it moved some heavy elements' by next to nothing, and Bi's in Bi₂Se₃ by over half.", "Where the asymmetry is near 1, the signs and Vzz's axis say little."], "values": {"sites": {"Sn1": {"isomer_shift_mm_per_s": 2.9, "quadrupole_splitting_mm_per_s": -0.86, "Vzz_1e21_V_per_m2": 9.33, "asymmetry": 0.83, "Vzz_axis": "towards a neighbouring Te"}, "Sn2": {"isomer_shift_mm_per_s": 3.06, "quadrupole_splitting_mm_per_s": 0.81, "Vzz_1e21_V_per_m2": -9.07, "asymmetry": 0.72, "Vzz_axis": "towards a neighbouring Sb"}, "Sn3": {"isomer_shift_mm_per_s": 3.18, "quadrupole_splitting_mm_per_s": -0.41, "Vzz_1e21_V_per_m2": 4.59, "asymmetry": 0.72, "Vzz_axis": "along b (towards a neighbouring Te)"}, "Sn4": {"isomer_shift_mm_per_s": 2.9, "quadrupole_splitting_mm_per_s": 0.56, "Vzz_1e21_V_per_m2": -6.52, "asymmetry": 0.51, "Vzz_axis": "along b (towards a neighbouring Sb)"}}, "mean_isomer_shift_mm_per_s": 3.01}, "structure": {"cell": {"a": 12.321, "b": 12.291, "c": 8.714, "beta": 134.58}, "sites": [["Sn", "4g", 0, 0.2454, 0], ["Sn", "4h", 0, 0.2494, 0.5], ["Sn", "4i", 0.2449, 0, 0.4924], ["Sn", "4i", 0.2519, 0, 0.0115], ["Sb", "2a", 0, 0, 0], ["Sb", "2d", 0, 0.5, 0.5], ["Sb", "4e", 0.25, 0.25, 0], ["Te", "2b", 0, 0.5, 0], ["Te", "4f", 0.25, 0.25, 0.5]], "relaxed_in": "r²SCAN+rVV10", "starting_structure": "a calculated one from the Alexandria database"}, "ground_state": {"method": "r²SCAN+rVV10", "program": "dft", "energy_above_hull_meV_per_atom": 95, "magnetic_order": "none"}, "notes_on_the_results": {"notes": ["At Sn3, a coarser mesh of k-points changes the quadrupole splitting by 0.05 mm/s.", "At Sn4, a coarser mesh of k-points changes the quadrupole splitting by 0.04 mm/s.", "By Löwdin's projections, Sn1's valence shell holds 1.72 s and 2.19 p electrons, of which the p orbital along the axis of Vzz holds 0.67 electrons, and the two across it 0.76 each on average; Sn2's valence shell holds 1.78 s and 2.16 p electrons, of which the p orbital along the axis of Vzz holds 0.78 electrons, and the two across it 0.69 each on average; Sn4's valence shell holds 1.73 s and 2.21 p electrons, of which the p orbital along the axis of Vzz holds 0.78 electrons, and the two across it 0.72 each on average. These counts move charge from anions to cations, so they compare only between sites with like neighbours, and to about 0.03 electron. In our tests an imbalance of under 0.2 electron followed the gradient poorly. In a few test crystals an s electron was worth about +3.6 mm/s of shift, and a p electron −0.4."]}, "run_times": {"this_property": ["r²SCAN+rVV10 single point with electric field gradients, 2 runs (15 atoms): 34 s (192 k-points) and 70 s (432 k-points) on 16 vCPUs (Intel Xeon).", "r²SCAN+rVV10 single point (15 atoms, 192 k-points): 62 s on 16 vCPUs (Intel Xeon).", "Together these used 44 vCPU-minutes."]}}